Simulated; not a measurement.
{"formula": "Pb2(Se2)(SeH)2", "space_group": "P1", "property": "relaxed structure and formation energy", "method": {"name": "r²SCAN+rVV10", "program": "dft"}, "notes": ["A learned potential took the relaxation's first steps, and DFT finished it. No distortion of lower symmetry was looked for, except any that an order of spins or orbitals brings, so the crystal may be unstable against one.", "The values with spin–orbit coupling rest on a further run, with no atom moved. All the others leave it out. In our tests on four compounds of Pb, formation energies lay 0.12 eV per atom below measured enthalpies on average without the coupling, and 0.03 below with it.", "The hull is built from a list of measured and predicted phases of these elements, in the same method. Most of those were relaxed by a learned potential and then loosely by DFT, which in a few left the potential's cell as it was.", "Without spin–orbit coupling, which lowers free atoms of Tl, Pb, Bi and Po, the cohesive energy is too high.", "The formation energy leaves out zero-point energy, which matters with so much hydrogen.", "A label such as Pb1 counts that element's sites, in the structure's order.", "The formation energy is relative to fcc Pb, H₂ molecules and trigonal Se.", "Our list of phases has no other structure of this formula, so none was compared.", "Without spin–orbit coupling, the gap in r²SCAN+rVV10 of a compound of Pb, Bi or Po can be far wider than the real one, as it is in PbTe and Bi₂Te₃.", "With spin–orbit coupling a gap in r²SCAN+rVV10 is usually too narrow, so it needn't be nearer the real one than the gap without."], "caution": "Some of these results are doubtful; see the notes after them.", "structure": {"cell": {"a": 4.312, "b": 6.003, "c": 7.959, "alpha": 102.81, "beta": 90.21, "gamma": 97.36}, "sites": [["Pb", "1a", 0, 0, 0], ["Pb", "1a", 0.0949, 0.3487, 0.5817], ["H", "1a", 0.4679, 0.537, 1.0328], ["H", "1a", 0.4979, 0.9366, 0.331], ["Se", "1a", 0.1326, 0.4892, 0.9828], ["Se", "1a", 0.4888, 1.0442, 0.7389], ["Se", "1a", 0.5051, 0.1573, 0.2742], ["Se", "1a", 0.5987, 0.698, 0.5506]], "relaxed_in": "r²SCAN+rVV10", "before_relaxation": {"source": "a calculated one from the Alexandria database", "space_group": "P1", "cell": {"a": 4.406, "b": 6.105, "c": 8.228, "alpha": 101.11, "beta": 90.71, "gamma": 90.04}, "sites": [["Pb", "1a", 0, 0, 0], ["Pb", "1a", 0.0267, 0.3174, 0.5775], ["H", "1a", 0.3347, 0.4967, 0.9896], ["H", "1a", 0.51, 0.9292, 0.3293], ["Se", "1a", 0.0031, 0.478, 0.9541], ["Se", "1a", 0.4966, 0.9893, 0.7329], ["Se", "1a", 0.5072, 0.1469, 0.27], ["Se", "1a", 0.515, 0.6391, 0.5401]]}}, "values": {"formation_energy_eV_per_atom": -0.285, "energy_above_hull_meV_per_atom": 54, "cohesive_energy_eV_per_atom": 3.0, "band_gap_eV": 1.04, "gap_is_direct": false, "least_direct_gap_eV": 1.08, "density_g_per_cm3": 6.11, "volume_Å3_per_atom": 24.89, "magnetic_order": "none", "formation_energy_with_spin_orbit_eV_per_atom": -0.234, "band_gap_with_spin_orbit_eV": 0.73, "least_direct_gap_with_spin_orbit_eV": 0.78, "dimensions_of_bonding": 3, "is_polar": true, "nearest_neighbours_Å": {"H–Se": 1.47, "Se–Se": 2.38, "Pb–Se": 2.87}, "neighbours": {"Pb1": "6 Se at 2.95 to 3.16 Å [PbSe₆ octahedron, angles 71 to 115°]", "Pb2": "7 Se at 2.87 to 3.43 Å", "H1": "1 Se at 1.47 Å, facing 1 Se at 2.94 Å (Se–H···Se 154°)", "H2": "1 Se at 1.49 Å, facing 1 Se at 2.56 Å (Se–H···Se 153°)", "Se1": "1 H at 1.47 Å and 3 Pb (1 at 2.95, 1 at 3.11 and 1 at 3.16 Å)", "Se2": "1 Se at 2.38 Å and 4 Pb (1 at 2.99, 2 at 3.10 and 1 at 3.40 Å)", "Se3": "1 H at 1.49 Å and 4 Pb at 2.99 to 3.43 Å", "Se4": "1 Se at 2.38 Å and 2 Pb at 2.87 and 3.23 Å"}, "lowest_mixture_of_other_formulas": [{"formula": "PbSe", "space_group": "Fm-3m", "share_of_atoms": 0.5, "formation_energy_eV_per_atom": -0.669, "structure_is_from": "the Materials Project"}, {"formula": "H2Se", "space_group": "Pbcm", "share_of_atoms": 0.375, "formation_energy_eV_per_atom": -0.012, "structure_is_by_analogy": true}, {"formula": "Se", "share_of_atoms": 0.125}], "energy_above_that_mixture_meV_per_atom": 54}, "notes_on_the_results": {"notes": ["The crystal's relaxation moved far from the starting structure.", "Through its 6 Se, Pb1 shares a face with 1 Pb, edges with 3 Pb, and corners with 7 Pb (Pb–Se–Pb 94 to 178°). Through its 7 Se, Pb2 shares faces with 3 Pb, an edge with 1 Pb, and corners with 5 Pb.", "No moments survive from a start with parallel spins.", "The band gap is indirect, from the zone-boundary point k = (0.5, −0.5, 0) to a point near k = (0.49, −0.38, 0.04). At their nearest, the two edges' k-points lie 0.14 Å⁻¹ apart. The least direct gap lies at a point near k = (0.49, −0.41, 0.01). Here k is in the reciprocal axes of the conventional cell."], "on_the_method": {"known_error": "On compounds with a large volume per atom in our tests, it missed measured formation enthalpies by 0.06 eV per atom and volumes by 1.7% on average. Its competing phases and elements may have used any of our builds. Put on one zero, their energies agreed within 0.13 meV per atom in nine of ten, but about one magnetic run in fifty ended in another state."}}, "run_times": {"relaxation_and_ground_state": ["The learned potential PET-MAD, first guess at the structure, which DFT may not use (8 atoms): 11 s on 4 vCPUs (Intel Xeon).", "r²SCAN+rVV10 single point, 2 runs (8 atoms): 9 s (36 k-points) and 25 s (48 k-points, spin-polarised) on 4 vCPUs (Intel Xeon).", "r²SCAN+rVV10 relaxation, 3 runs (8 atoms): from 21 s (60 k-points, 11 steps) to 60 s (192 k-points, 12 steps) on 16 vCPUs (Intel Xeon), summing to 2.1 min.", "r²SCAN+rVV10 single point with band energies (8 atoms, 60 k-points, bands at 174 k-points): 9 s on 16 vCPUs (AMD EPYC).", "r²SCAN+rVV10 single point with band energies, 3 runs (8 atoms, 60 k-points): from 7 s (bands at 15 k-points) to 24 s (bands at 37 k-points) on 4 vCPUs, summing to 40 s.", "r²SCAN+rVV10+SOC single point with band energies, 2 runs (8 atoms, 36 k-points): 11 s (with a search for the band edges over many further k-points) and 13 s (bands at 16 k-points) on 16 vCPUs.", "Together these used 49 vCPU-minutes."]}}